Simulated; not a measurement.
{"formula": "LaOF", "space_group": "R-3m", "property": "orbital make-up of the electronic states", "method": {"name": "r²SCAN, with Löwdin's projections of the states", "program": "our DFT code", "known_error": "In our tests on 61 crystals, our DFT code and VASP agreed within 0.05 eV on a centre and 1 point on a share nine times in ten, but another choice of orbitals often changes a share by 10 to 60% of itself, and typically moves a centre by 0.1 eV, or by 0.3 for an early metal's d and 0.7 for a metal's p."}, "notes": ["Our DFT code projects the states on free atoms' orbitals, made orthogonal by Löwdin's method, and our own script averages over energy, so counts and shares are approximate.", "A shell's centre is the mean energy of the middle 80% of its filled states, over all its element's atoms, and its marks are the means around their 10% and 90% points. Its count includes its share of the bonds, so a formally empty shell has one too.", "What a shell has below the lowest energy that is counted, as in the 2s bands of N, O and F, is left out, so its count can be short.", "Energies are from the valence-band top, and states are counted down to −12 eV. A shell may have gaps between its marks, so its centre is a mean and needn't be a level. Weight in a distant band can pull a mark far out, and the centre too.", "The shares of the highest filled and the lowest empty state are means over any states that are degenerate with them. Those within 0.3 eV can differ, since a flatter band nearby can outweigh that state.", "The rest of the states lies in shells that aren't named, such as most elements' outer s, or in no orbital, as between the atoms. Most metals' empty p shells aren't projected on, so their neighbours' counts and shares take in part of that weight.", "The d shell of La is wide enough to take in part of the neighbours' states, so its weight in the filled states can be too high.", "The f shell of La is empty in the free atom, so its count is mixed in from other states, and its weight in the filled states depends much on the projection.", "r²SCAN puts the empty f levels of La too low, so their share of the lowest empty states can be too high.", "The remaining notes are on the crystal's structure and ground state.", "The gap in r²SCAN is typically 20 to 30% too narrow, by our tests."], "structure": {"cell": {"a": 4.049, "c": 20.223}, "sites": [["La", "6c", 0, 0, 0.2419], ["O", "6c", 0, 0, 0.1228], ["F", "6c", 0, 0, 0.3706]], "relaxed_in": "r²SCAN", "starting_structure": "a calculated one from the Materials Project"}, "values": {"filled_shells": {"La 5d": {"electrons_per_atom": 1.1, "centre_eV": -2.25, "lower_mark_eV": -4.3, "upper_mark_eV": -0.8}, "La 4f": {"electrons_per_atom": 0.2, "centre_eV": -1.32, "lower_mark_eV": -3.8, "upper_mark_eV": -0.4}, "O 2p": {"electrons_per_atom": 4.7, "centre_eV": -1.06, "lower_mark_eV": -1.7, "upper_mark_eV": -0.4}, "F 2p": {"electrons_per_atom": 5.5, "centre_eV": -3.82, "lower_mark_eV": -4.4, "upper_mark_eV": -2.9}}, "shares_within_0.3_eV_of_the_valence_band_top_percent": {"O 2p": 88, "La 5d": 3, "La 4f": 3, "F 2p": 1, "the rest": 5}, "shares_within_0.3_eV_of_the_conduction_band_bottom_percent": {"La 5d": 51, "La 4f": 37, "O 2p": 8, "F 2p": 2, "the rest": 3}, "shares_of_the_highest_filled_state_percent": {"O 2p": 90, "La 5d": 3, "La 4f": 3, "the rest": 4}, "shares_of_the_lowest_empty_state_percent": {"La 5d": 61, "La 4f": 29, "O 2p": 7, "F 2p": 1, "the rest": 2}}, "ground_state": {"method": "r²SCAN", "program": "our DFT code", "energy_above_hull_meV_per_atom": 0, "magnetic_order": "none"}, "run_times": {"this_property": ["Our DFT code, r²SCAN single point with density of states (6 atoms, 7×7×7 k-mesh, 16×16×16 k-mesh for the density of states): 9 s on 16 vCPUs (AMD EPYC)."]}}